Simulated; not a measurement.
{"formula": "Sc5Mg3", "space_group": "P4/mmm", "property": "magnetic ground state among collinear orders", "method": {"name": "r²SCAN", "program": "dft", "known_error": "On metals with no moment on V to Ni or in an f shell in our tests, it told rightly whether a magnet has a net moment or is an antiferromagnet in 4 of 7, gave moments to 7 of 18 that have no magnetic order, and made weak magnets' moments several times too large. Its competing phases and elements may have used any of our builds. Put on one zero, their energies agreed within 0.13 meV per atom in nine of ten, but about one magnetic run in fifty ended in another state."}, "notes": ["The moments are spins alone, and a site's is that within a sphere whose radius is about 0.4 of its atom's shortest bond.", "A label such as Sc2 counts that element's sites, in the structure's order.", "r²SCAN can give a metal moments that are too large, or that the real one lacks, and can choose the wrong order."], "caution": "Some of these results are doubtful; see the notes after them.", "values": {"magnetic_order": "antiferromagnetic", "kind_of_order_is_decided_in_this_method": false, "net_moment_μB_per_formula_unit": 0.0, "site_moments_μB": {"Sc2": [0.41, -0.41], "Sc3": [0.37, -0.37]}, "list_of_orders": [{"order": "the ground state's order (spins opposed in none of the Sc2–Sc3 pairs at 3.21 Å, none of the Sc3–Sc3 pairs at 4.43 Å and all of the Sc2–Sc2 pairs at 8.80 Å)", "energy_meV_per_magnetic_atom": -3.3}, {"order": "parallel spins", "energy_meV_per_magnetic_atom": 0}, {"order": "spins opposed in none of the Sc2–Sc3 pairs at 3.21 Å, all of the Sc3–Sc3 pairs at 4.43 Å and all of the Sc2–Sc2 pairs at 8.80 Å", "energy_meV_per_magnetic_atom": 8.8}]}, "structure": {"cell": {"a": 3.296, "c": 17.644}, "sites": [["Sc", "1a", 0, 0, 0], ["Sc", "2g", 0, 0, 0.2494], ["Sc", "2h", 0.5, 0.5, 0.3744], ["Mg", "1b", 0, 0, 0.5], ["Mg", "2h", 0.5, 0.5, 0.1231]], "relaxed_in": "r²SCAN", "starting_structure": "a calculated one from the Alexandria database"}, "ground_state": {"method": "r²SCAN", "program": "dft", "energy_above_hull_meV_per_atom": 5}, "notes_on_the_results": {"notes": ["By their coarse meshes of k-points, the list's energies can be several meV off.", "The magnetic order is undecided, since the lowest states are too close to rank with confidence. One of them has a net moment of 2.4 μB per formula unit, and the values are for another. Spins are parallel out to 8.69 Å, and opposed in all of the Sc2–Sc2 pairs at 8.80 Å and in none at 8.85 Å.", "This is the lowest state found from 19 collinear starts. The list's distances and energies, per magnetic atom, are from rougher runs with fewer k-points, on the structure relaxed from parallel spins. With the full k-points, and relaxed only where that promised a gain, this state lies 3.2 meV per magnetic atom below parallel spins. Relaxing this order promised next to no gain, so its structure is the one to which the parallel start relaxed. The list leaves out further states, from +9.4 up. The atoms that count as magnetic here are 4/5 of the Sc."]}}